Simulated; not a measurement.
{"formula": "NiIr2F9", "space_group": "P321", "property": "surface energy and work function", "of": {"face": "(0 1 -1 2)", "termination": "half a plane of NiF, with F at 0.15 Å beneath it as cut"}, "method": {"name": "r²SCAN on a slab", "program": "dft", "known_error": "In our r²SCAN tests on four faces of Fe and Ni, work functions were 0.25 to 1.0 eV too low, and Fe's mean surface energy matched measurement; other magnets' are untested."}, "notes": ["The slab was started in the crystal's magnetic order, and no other was tried at the face.", "The surface stress is rough: in our test on one face of a metal, it went from 0.8 to 1.9 N/m with the mesh and the thickness.", "The moments are sizes, for each element's outermost atoms, however deep those lie. Each is within a sphere whose radius is about 0.4 of its atom's shortest bond, so a change in that bond at the face changes the value by that alone.", "The cut leaves half of one plane on each side, and a face that ends in a whole plane can have very different values.", "The cut breaks 5.4 Ir–F (1.94 to 2.00 Å) and 5.4 Ni–F (2.02 Å) bonds per nm², for the two new faces together.", "The slab's atoms weren't shaken in DFT, so any distortion that orders the orbitals at the face may have been missed. In our tests with a U on six faces whose ions have a choice of orbitals, shaking lowered two surface energies, by 12 and 23%.", "The slab is bare and stoichiometric. A learned potential (PET-OMat) chose its cut and starting positions, from which r²SCAN relaxed it. A reconstruction may have been missed, and no other thickness was tried.", "The values leave out spin–orbit coupling.", "The remaining notes are on the crystal's structure and ground state.", "Without a U, r²SCAN can turn an insulating oxide or halide with moments into a metal.", "r²SCAN can give a metal moments that are too large, or that the real one lacks, and can choose the wrong order."], "caution": "Some of these results are doubtful; see the notes after them.", "values": {"surface_energy_J_per_m2": 0.68, "work_function_eV": 7.16, "tensile_surface_stress_averaged_over_directions_N_per_m": 0.5, "outer_atoms_move_out_from_slab_middle_A": {"Ni": -1.49, "F": -0.21}, "moment_within_spheres_of_topmost_atoms_μB": {"Ni": 1.65}, "their_moment_within_spheres_in_the_crystal_μB": {"Ni": 1.72}}, "structure": {"cell": {"a": 4.959, "c": 7.185}, "sites": [["Ni", "1a", 0, 0, 0], ["Ir", "2d", "1/3", "2/3", 0.3368], ["F", "3f", 0.6519, 0, 0.5], ["F", "6g", 0.0383, 0.3347, 0.1759]], "relaxed_in": "r²SCAN", "starting_structure": "a calculated one, made by putting other elements into a structure from the Materials Project or the Crystallography Open Database and relaxing it with the learned potential PET-OMat", "slab": {"atoms": 96, "thickness_A": 11.0, "surface_cell": {"a": 9.92, "b": 11.2, "gamma": 90.0}}}, "ground_state": {"method": "r²SCAN", "program": "dft", "energy_above_hull_meV_per_atom": 58, "magnetic_order": "ferromagnetic", "kind_of_order_is_decided_in_this_method": false}, "notes_on_the_results": {"notes": ["Relaxing forms new Ir–F bonds of 1.87 Å in place of severed ones.", "It moves F atoms by up to 3.1 Å, so the values are of a face that has rearranged, and may no longer end as it was cut.", "In r²SCAN+U (U = 2.4 eV on Ni) the crystal is a metal. Here it's relaxed and cut without the U, which our slabs keep only for closed shells, or for magnets with a clear gap. The slab's d or f electrons may still have settled in other orbitals than the crystal's, which isn't checked directly.", "Another cut of this face gives 0.56 J/m².", "The remaining notes are on the crystal's structure and ground state.", "The magnetic order is undecided, since the lowest states are too close to rank with confidence.", "The Ni ions lie on a symmetry axis and, by a rough count from the net moment, may have their d level partly filled. Uniform strains that split it led to no clearly lower state, but no run started from a Jahn–Teller distortion that alternates from ion to ion. So r²SCAN could have missed a gap that needs such a distortion, or an order of the orbitals or charges.", "The ground state's Fermi level lies about 0.3 eV below a gap of about 1.6 eV, with 1 hole between them for every 12 atoms.", "Spin–orbit coupling takes the ground state's density of states at the Fermi level from 0.30 to 0.43 per eV per atom."]}, "run_times": {"this_property": ["The learned potential PET-OMat, first guess at the structure, which DFT may not use (12 atoms): 11 s on 4 vCPUs (Intel Xeon).", "The learned potential PET-OMat, screening and relaxations of candidate slabs, 4 runs (at most 96 atoms): from 2.7 min (1 face) to 8.0 min (13 faces) on 16 vCPUs (AMD EPYC), summing to 18 min.", "r²SCAN relaxation in a fixed cell, 4 runs (spin-polarised, cell with vacuum): from 4.0 min (48 atoms, 40 k-points, 9 steps) to 14 min (96 atoms, 16 k-points, 11 steps) on 16 vCPUs (AMD EPYC), summing to 30 min.", "r²SCAN relaxation in a fixed cell (36 atoms, 48 k-points, spin-polarised, cell with vacuum, 7 steps): 14 s on one H100 GPU.", "r²SCAN single point, 7 runs (spin-polarised): from 2.0 min (12 atoms, 1,320 k-points) to 9.5 min (96 atoms, 30 k-points, cell with vacuum) on 16 vCPUs (AMD EPYC), summing to 32 min.", "r²SCAN single point, 3 runs (spin-polarised): from 8 s (12 atoms, 1,408 k-points) to 14 s (24 atoms, 768 k-points) on one H100 GPU, summing to 35 s.", "r²SCAN single point with band energies (48 atoms, 55 k-points, bands at 18 k-points, spin-polarised, cell with vacuum): 9.3 min on 16 vCPUs (Intel Xeon).", "Together these used 24 vCPU-hours and 49 s of an H100.", "These runs were for 5 cuts of its faces together."]}}